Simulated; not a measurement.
{"formula": "HfZrNiCu", "space_group": "Amm2", "property": "Bader charges", "method": {"name": "r²SCAN, with Bader's analysis of the density", "program": "our DFT code", "known_error": "In our tests on over 100 crystals, our DFT code's and VASP's mean charges of an element differed by 0.01 e in the median, and by about 0.3 e at most, in perchlorates, where our DFT code's match a calculation with all the electrons."}, "notes": ["A Bader charge is not an oxidation state: in a salt it's usually smaller, and in an alloy it also counts how the atoms share the space.", "Our own script averages the atoms' charges, and gives any maximum of the density on a bond between two like atoms of a non-metal or metalloid to those atoms.", "Electrons between the atoms, as in an electride, count as an atom's unless the density has a maximum there.", "The values leave out spin–orbit coupling."], "caution": "The crystal's structure or ground state is in some doubt; see the notes after the results.", "values": {"mean_charges_e": {"Hf": 1.41, "Zr": 1.42, "Ni": -1.48, "Cu": -1.35}, "mean_basin_volumes_Å3": {"Hf": 15.3, "Zr": 15.0, "Ni": 18.5, "Cu": 18.1}}, "structure": {"cell": {"a": 4.091, "b": 3.259, "c": 10.044}, "sites": [["Hf", "2a", 0, 0, 0], ["Zr", "2b", 0.5, 0, 0.2854], ["Ni", "2b", 0.5, 0, 0.5608], ["Cu", "2a", 0, 0, 0.7176]], "relaxed_in": "r²SCAN", "starting_structure": "a calculated one from the Alexandria database"}, "ground_state": {"method": "r²SCAN", "program": "our DFT code", "energy_above_hull_meV_per_atom": 45, "magnetic_order": "ferromagnetic", "kind_of_order_is_decided_in_this_method": false}, "notes_on_the_results": {"notes": ["The remaining notes are on the crystal's structure and ground state.", "The magnetic order is undecided, since a rougher run with opposed spins, which are slight within the atomic spheres, ended near or below parallel spins and wasn't followed up. DFT often gives a metal weak moments that the real one lacks, so this one's may not be real."]}, "run_times": {"this_property": ["Our DFT code, r²SCAN single point with Bader charges (4 atoms, 3,072 k-points, spin-polarised): 90 s on 16 vCPUs (AMD EPYC)."]}}